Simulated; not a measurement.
{"material": "amorphous Y₀.₆Ti₀.₄O₁.₇ on SiGe", "family": "amorphous insulators on silicon, germanium and other cubic channels", "design": {"channel": "SiGe", "host": "Y", "guest": "Ti", "share": 0.4, "nitrogen": 0}, "what": "band alignment of amorphous Y₀.₆Ti₀.₄O₁.₇ and SiGe(001), as the mean of 10 stacks", "method": "A stack is periodic, with two abrupt interfaces on SiGe(001), and has no native oxide, interlayer or hydrogen. No fixed charge is added. The insulator has just enough extra anions to take the electrons of the faces' cut bonds. The channel is an unstrained, ordered cell of eight atoms, and not a random alloy. The insulator was melted and quenched between the faces by the learned potential PET-MAD, with every mass set to 25 u, under restraints that keep the channel whole, its back bonds free of anions, the anions apart and the film unpolarised. Then r²SCAN relaxed it for up to about eight steps at one k-point, with the channel's inner planes held, and lined up the two sides by the potentials at their atoms. The insulator's edges are medians over 5 cells of the glass alone, which PET-MAD quenched and r²SCAN relaxed. They are from PBE0 with 1/ε∞ of exact exchange, in one snapshot of PET-MAD's zero-point and 300 K vibrations. The channel's edges are HSE06's at r²SCAN's lattice, with the valence edge raised as spin–orbit coupling raises r²SCAN's. The code is our DFT code, but for the channel's lattice and spin–orbit shift and the glass's ε∞, which are VASP's. VASP is version 6.6.1, in our patched build r9 for the channel, and its unpatched build for the permittivity. Stacks and cells of the glass are tested by their structures, with limits of our own, and those that fail are left out of the means. A stack fails if no chain of bonds leads through its insulator, if it holds a molecule of N₂, or if it partly crystallised. A cell of the glass fails for either of the last two reasons, and also counts as partly crystallised if neighbouring cations' bond-order vectors q₆ overlap by over 0.5 on average. One with a bond between two anions is also run in r²SCAN on 2×2×2 k-points, and fails unless it has a gap of at least 0.5 eV there. Any that fail several tests are counted under only one. The method's own check against measurements was made without these tests. In 3 of the 5 cells of the glass that count, the conduction edge passes over a different number of empty levels in the snapshot than at rest, so its shift with the vibrations is partly a change of level. The optical permittivity is from r²SCAN in VASP.", "check_against_measurements": {"summary": "This method failed its check, against internal photoemission from one group on 12 channels and photoemission from seven groups on silicon. Between channels, a change in the insulator's conduction edge over the channel's valence edge was 0.68 eV off (root mean square), where 0.5 was allowed and predicting no change gives 0.70. A change of insulator was 0.69 eV off for electrons, against 0.64, and 0.87 for holes, against 0.92. Without silica, both were about twice as far off as predicting no change. Against internal photoemission, the conduction edges of insulators other than silica lay 0.5 eV too low on silicon, on average, and 0.5 eV too high on germanium. Barriers for holes were 0.7 eV too high on average, and Al₂O₃'s and HfO₂'s on silicon 0.9 to 2.3 eV too high. Nine of the alloy channels weren't compared, SiGe among them. The channel's gap, which the barrier for electrons subtracts, is unchecked, as are the density, the permittivity and the bonds.", "properties": {}}, "caveats": ["The potential feels no long-range field, and it sets where the ions near the interface end up, and so the interface's dipole. Melting eight pairs again in r²SCAN moved their mean barriers by up to 0.7 eV, and the standard errors leave that out.", "A stack has a gap if r²SCAN gives it over 0.3 eV at its one k-point. The others are averaged in, and the mean is unsound if they are the majority.", "By our own rule, a cell is partly crystallised if its cations' strongest Bragg peak is over half a perfect crystal's. Glassy ones have 0.15 to 0.4 of it, and some lie between.", "The hybrid's gaps of these glasses can miss those of real films by about 2 eV either way. Silica's is 9.9 eV against a measured 8.9 (Afanas'ev and Stesmans, 2000)."], "percent_of_stacks_with_a_gap": 100.0, "channel_gap_ev": 0.881, "values": {"electron_barrier_ev": null, "hole_barrier_ev": 3.254, "insulator_gap_ev": null, "density_g_cm3": 4.39, "optical_permittivity": 4.054}, "standard_errors_of_sampling": {"electron_barrier_ev": null, "hole_barrier_ev": 0.103, "insulator_gap_ev": null, "density_g_cm3": 0.041, "optical_permittivity": 0.041}, "standard_deviation_between_stacks_ev": 0.228, "with_the_glass_edges_from": {"r2scan": {"electron_barrier_ev": 0.61, "hole_barrier_ev": 2.275}, "hse06": {"electron_barrier_ev": 1.09, "hole_barrier_ev": 2.967}, "dielectric_dependent_pbe0_at_rest": {"electron_barrier_ev": 1.467, "hole_barrier_ev": 3.321}}, "tests_of_the_structures": {"stacks": {"calculated": 10, "passed": 10}, "cells_of_the_glass": {"calculated": 6, "passed": 5, "partly_crystallised": 1}}, "definitions": "The barrier for holes is the channel's valence edge less the insulator's, and that for electrons is the insulator's conduction edge less the channel's. By our own rule, the glass's valence edge passes over one filled level for every 20 anions, which in oxides usually puts it 0.2 to 0.7 eV under the highest, and with nitrogen can put it further. Its conduction edge passes over up to as many empty levels that are spread over fewer than ten atoms.", "notes_on_the_results": {"why_null": "Values of electron_barrier_ev and insulator_gap_ev that aren't known to be sound are left out."}, "run_times": ["r²SCAN and HSE06 on the channel's crystal in our DFT code (8 atoms): 40 s on 16 vCPUs (AMD EPYC).", "melt, quench and vibrations of the glass with PET-MAD, 6 runs (100 atoms): 2,021 to 2,573 s each on 4 vCPUs (AMD EPYC).", "r²SCAN relaxation of the glass in our DFT code, 6 runs (100 atoms): 117 to 569 s each on 16 vCPUs (AMD EPYC, Intel Xeon).", "levels of the glass in our DFT code, once with HSE06 and twice with dielectric-dependent PBE0, 6 runs (100 atoms): 233 to 410 s each on 16 vCPUs (AMD EPYC, Intel Xeon).", "melt and quench of the insulator on the channel with PET-MAD, 10 runs (220 atoms): 956 to 1,367 s each on 16 vCPUs (AMD EPYC).", "r²SCAN relaxation of the stack in our DFT code, 10 runs (220 atoms): 163 to 294 s each on 16 vCPUs (AMD EPYC, Intel Xeon)."]}